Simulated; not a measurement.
{"material": "amorphous Ge₁₀As₅Te₈₅", "nominal_atomic_percent": {"As": 5.0, "Ge": 10.0, "Te": 85.0}, "how_its_cells_were_made": "A learned potential (a NEP) cooled 6 melts of about 100 atoms (starting temperature 1200 K) at 0.7 K/ps, under 0.3 GPa, and another, PET-MAD, annealed them. VASP, in r²SCAN+rVV10 without spin, then relaxed each glass's atoms and volume at 0 K. The melts were cooled under a load, which was chosen to bring six trial glasses near their measured densities. So fast a quench leaves more disorder than a real glass has, and the composition may really crystallise or unmix.", "cell": "Number 1 of 6. One cell's values scatter about the glass's.", "atoms_in_the_cell": {"As": 4, "Ge": 10, "Te": 83}, "structure": {"method": "A learned potential's quench, last relaxed in r²SCAN+rVV10 by our DFT code.", "cubic_cell_side_angstrom": 15.198, "positions_angstrom": {"As": [[3.07, 11.92, 15.11], [9.59, 9.09, 8.34], [4.75, 4.38, 14.74], [11.43, 10.86, 11.22]], "Ge": [[3.18, 6.2, 4.53], [8.67, 4.69, 11.28], [11.05, 1.95, 10.57], [5.53, 9.05, 7.17], [10.57, 13.84, 1.53], [8.41, 8.64, 4.26], [1.33, 4.68, 13.52], [2.67, 3.62, 7.02], [7.28, 13.62, 14.8], [0.33, 3.63, 5.96]], "Te": [[7.04, 7.79, 0.28], [3.19, 2.86, 2.54], [6.39, 8.36, 10.68], [8.74, 3.2, 13.44], [3.93, 13.04, 8.12], [3.06, 9.83, 3.1], [4.7, 13.27, 2.64], [12.08, 10.3, 3.22], [10.96, 7.65, 10.13], [15.0, 3.26, 15.16], [8.92, 0.29, 0.38], [6.33, 13.84, 7.08], [1.49, 10.0, 0.84], [15.1, 12.53, 4.01], [10.36, 4.15, 9.34], [13.71, 14.65, 11.41], [9.24, 8.52, 1.74], [5.16, 5.77, 12.51], [8.68, 0.85, 11.03], [11.23, 13.98, 5.53], [12.68, 2.38, 12.61], [7.85, 10.51, 9.71], [4.56, 4.1, 5.26], [5.45, 14.87, 11.35], [0.77, 5.26, 3.92], [9.65, 0.78, 6.61], [3.81, 9.31, 9.72], [14.19, 1.5, 5.13], [8.95, 2.26, 4.36], [2.05, 1.7, 0.18], [10.33, 4.62, 4.47], [7.98, 11.94, 12.93], [13.0, 6.54, 1.19], [4.73, 10.32, 13.84], [2.34, 5.7, 8.58], [0.08, 6.24, 11.7], [2.74, 0.09, 5.69], [1.39, 11.27, 5.91], [5.96, 0.09, 4.01], [1.69, 12.91, 13.15], [0.9, 3.61, 10.03], [14.88, 8.65, 13.18], [13.85, 11.83, 11.46], [15.08, 9.3, 9.0], [12.52, 6.63, 6.67], [13.74, 11.55, 0.36], [7.13, 6.95, 7.67], [12.76, 3.78, 3.18], [13.74, 4.4, 7.77], [11.22, 11.25, 8.64], [12.77, 15.06, 2.06], [9.08, 7.23, 12.06], [2.8, 6.11, 15.2], [15.04, 13.95, 14.98], [10.69, 9.28, 5.42], [0.1, 12.02, 8.3], [1.64, 14.61, 3.25], [3.15, 7.9, 6.49], [2.92, 8.81, 12.36], [10.31, 13.27, 12.0], [9.48, 12.82, 3.74], [14.03, 8.35, 3.03], [7.59, 6.27, 5.02], [11.61, 2.36, 1.11], [4.5, 7.48, 2.64], [12.69, 0.53, 9.04], [11.04, 11.94, 14.95], [4.65, 12.21, 10.68], [2.49, 2.76, 12.16], [3.69, 1.8, 8.67], [10.23, 4.92, 15.06], [6.22, 4.1, 10.62], [6.67, 5.17, 1.26], [5.13, 14.97, 14.05], [0.39, 0.21, 7.17], [9.31, 13.75, 9.43], [12.37, 5.07, 13.15], [14.53, 8.5, 6.4], [12.34, 8.26, 14.27], [6.23, 1.45, 7.72], [5.71, 1.9, 1.88], [6.58, 10.32, 5.05], [6.86, 11.85, 1.48]]}}, "density": {"method": "The volume that VASP's r²SCAN+rVV10 gave after the learned potential's quench.", "known_error": "It was about 4% under the measured density in 32 chalcogenide glasses and films.", "g_per_cm3": 5.5}, "thermal_conductivity": {"method": "Calculated by the harmonic theory of Allen and Feldman, in r²SCAN+rVV10 without spin, by our plane-wave PAW DFT code. That relaxed the cell's atoms again at its volume, to 0.003 eV/Å, and found its force constants by perturbation theory, at 300 eV and Γ. They were interpolated to 4×4×4 wavevectors, with the long-ranged forces of the Born charges. A mode's diffusivity sums its couplings to the others by the heat flux, and we gave that sum's delta function a Gaussian's standard deviation of 0.26 meV, which is four spacings of the lower half of the modes. The modes have Bose–Einstein statistics, and the structure is frozen at every temperature. Anharmonicity, the long free paths of sound waves, any electrons' heat and a film's interfaces are left out.", "known_error": "It usually reads low, and it failed its check on changes. For about 35 chalcogenide glasses and films at room temperature, it gave a median of about 0.75 of the measured value, and 0.6 to 1.15 for eight in ten. Most bulk selenides read about 0.7, as did Ge₂Sb₂Te₅, the best-measured film, while one laboratory's films and two Te-rich glasses mostly read high. It followed the changes among bulk Ge–Ga–Se glasses, but among like tellurides it did worse than assuming none. Other temperatures are unchecked, and many such glasses soften or crystallise below 600 K.", "at_300_k_w_per_m_k": 0.122, "along_x_y_and_z_at_300_k_w_per_m_k": [0.119, 0.118, 0.128], "by_temperature_w_per_m_k": {"100 K": 0.116, "150 K": 0.119, "200 K": 0.121, "250 K": 0.121, "300 K": 0.122, "400 K": 0.122, "500 K": 0.122, "600 K": 0.122}}, "dielectric_response": {"method": "Perturbation theory in r²SCAN+rVV10 by our DFT code, on one shifted k-point, with the ions' part from the harmonic modes at Γ. One soft mode can dominate that part in a cell.", "known_error": "These weren't checked against measurements, and defect levels in a quenched cell's gap can inflate them. In 99 chalcogenide cells the electronic constant was a median 6% above that of a method in VASP, and the static one 9%. In this cell, the program warned that the k-points may be too few for this response.", "electronic_dielectric_constant": 15.8, "static_dielectric_constant": 24.7, "mean_born_charges_e": {"As": 1.12, "Ge": 2.05, "Te": -0.3}}, "run_times": ["r²SCAN+rVV10 relaxation, perturbation theory with a field and Allen–Feldman sums in our DFT code (97 atoms): 3,032 s on 16 vCPUs (AMD EPYC)."]}